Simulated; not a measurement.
{"formula": "CaAlSn", "space_group": "P6_3/mmc", "property": "electric field gradients and quadrupole couplings", "method": {"name": "r²SCAN", "program": "dft", "known_error": "In our tests on 74 crystals, 83 quadrupole couplings of various elements lay typically 10% from the measured ones, and within 25% four times in five, though small ones can be far off."}, "notes": ["The gradients are for atoms at rest. Vzz is the tensor's principal value of largest size. A coupling is the size of eQVzz/h, for the isotope's tabulated quadrupole moment Q (Stone, IAEA, INDC(NDS)-0833, 2021). A site's number counts its element's sites in the structure's order.", "Spin–orbit coupling is left out, which can move the gradients at and beside Sn. In our tests it moved some heavy elements' by next to nothing, and Bi's in Bi₂Se₃ by over half."], "caution": "Some of these results are doubtful; see the notes after them.", "structure": {"cell": {"a": 4.53, "c": 17.525}, "sites": [["Ca", "2a", 0, 0, 0], ["Ca", "2b", 0, 0, 0.25], ["Al", "4f", "1/3", "2/3", 0.1622], ["Sn", "4f", "1/3", "2/3", 0.6147]], "relaxed_in": "r²SCAN", "starting_structure": "a calculated one from the Alexandria database"}, "values": {"sites": {"Ca1": {"Vzz_1e21_V_per_m2": 0.55, "asymmetry": 0.0, "isotope": "43Ca", "quadrupole_coupling_size_MHz": 0.543, "highest_NQR_line_MHz": 0.116}, "Ca2": {"Vzz_1e21_V_per_m2": 0.87, "asymmetry": 0.0, "isotope": "43Ca", "quadrupole_coupling_size_MHz": 0.861, "highest_NQR_line_MHz": 0.185}, "Al": {"Vzz_1e21_V_per_m2": 1.07, "asymmetry": 0.0, "Vzz_axis": "along c", "isotope": "27Al", "quadrupole_coupling_size_MHz": 3.79, "highest_NQR_line_MHz": 1.14}, "Sn": {"Vzz_1e21_V_per_m2": -6.39, "asymmetry": 0.0}}}, "ground_state": {"method": "r²SCAN", "program": "dft", "energy_above_hull_meV_per_atom": 11, "magnetic_order": "none"}, "notes_on_the_results": {"notes": ["By Löwdin's projections, Al's p orbital along the axis of Vzz holds 0.73 electrons, and the two across it 0.74 each on average. These counts move charge from anions to cations, so they compare only between sites with like neighbours, and to about 0.03 electron. In our tests an imbalance of under 0.2 electron followed the gradient poorly.", "At Ca1, Ca2 and Sn, a coarser mesh of k-points may change the gradient by up to a quarter, or by 0.04 × 10²¹ V/m² where it is small.", "The remaining notes are on the crystal's structure and ground state.", "Learned potentials relaxed some other structures of this formula and put them higher, and DFT didn't calculate them, so one may still be lower."]}, "run_times": {"this_property": ["r²SCAN single point with electric field gradients (12 atoms, 784 k-points): 8 s on 16 vCPUs (AMD EPYC).", "r²SCAN single point with electric field gradients (12 atoms, 363 k-points): 16 s on 4 vCPUs (AMD EPYC).", "r²SCAN single point (12 atoms, 363 k-points): 21 s on 4 vCPUs (AMD EPYC).", "Together these used 4.6 vCPU-minutes."]}}